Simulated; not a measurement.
{"formula": "ScPd2Zn", "space_group": "I4/mmm", "property": "relaxed structure and formation energy", "method": {"name": "r²SCAN", "program": "dft", "known_error": "On alloys and other crystals with few anions or none in our tests, it missed measured formation enthalpies by 0.05 eV per atom and volumes by 1.5% on average. Its competing phases and elements may have used one too. Put on one zero, their energies agreed within 0.13 meV per atom in nine of ten, but about one magnetic run in fifty ended in another state."}, "notes": ["A learned potential took the relaxation's first steps, and DFT finished it. No distortion of lower symmetry was looked for, except any that an order of spins or orbitals brings, so the crystal may be unstable against one.", "The hull is built from a list of measured and predicted phases of these elements, in the same method. Most of those were relaxed by a learned potential and then loosely by DFT, which in a few left the potential's cell as it was.", "In our tests the cohesive energies of 22 transition metals missed by 0.4 eV per atom on average, and a compound carries its elements' errors in proportion.", "The states at the Fermi level are averaged over about 0.1 eV."], "values": {"formation_energy_eV_per_atom": -0.81, "energy_above_hull_meV_per_atom": 0, "cohesive_energy_eV_per_atom": 4.23, "band_gap_eV": 0.0, "states_at_fermi_level_per_eV_per_atom": 0.37, "unenhanced_sommerfeld_coefficient_mJ_per_K2_per_mol_of_atoms": 0.88, "density_g_per_cm3": 8.6, "volume_Å3_per_atom": 15.6, "magnetic_order": "none", "dimensions_of_bonding": 3, "is_polar": false, "nearest_neighbours_Å": {"Pd–Zn": 2.76, "Sc–Pd": 2.76}, "neighbours": {"Sc": "8 Pd at 2.76 Å and 4 Zn at 2.91 Å [cuboctahedron]", "Pd": "4 Sc at 2.76 Å, 4 Zn at 2.76 Å and 4 Pd at 2.91 Å [cuboctahedron]", "Zn": "8 Pd at 2.76 Å and 4 Sc at 2.91 Å [cuboctahedron]"}, "lowest_mixture_of_other_formulas": [{"formula": "Sc2Pd5Zn", "space_group": "Pbam", "share_of_atoms": 0.5, "formation_energy_eV_per_atom": -0.894, "structure_is_by_analogy": true}, {"formula": "ScPdZn", "space_group": "Cmcm", "share_of_atoms": 0.375, "formation_energy_eV_per_atom": -0.739, "structure_is_from": "the Materials Project"}, {"formula": "PdZn", "space_group": "P4/mmm", "share_of_atoms": 0.125, "formation_energy_eV_per_atom": -0.596, "structure_is_from": "the Materials Project"}], "energy_above_that_mixture_meV_per_atom": -11}, "structure": {"cell": {"a": 4.116, "c": 7.365}, "sites": [["Sc", "2a", 0, 0, 0], ["Pd", "4d", 0, 0.5, 0.25], ["Zn", "2b", 0, 0, 0.5]], "relaxed_in": "r²SCAN", "before_relaxation": {"source": "a calculated one from the Open Quantum Materials Database", "space_group": "I4/mmm", "cell": {"a": 4.165, "c": 7.396}, "sites": [["Sc", "2a", 0, 0, 0], ["Pd", "4d", 0, 0.5, 0.25], ["Zn", "2b", 0, 0, 0.5]]}}, "notes_on_the_results": {"notes": ["The formation energy is relative to hcp Sc (ferromagnetic in r²SCAN, unlike the real metal; the moments lower it by about 40 meV per atom), fcc Pd (ferromagnetic in r²SCAN, unlike the real metal; the moments lower it by about 10 meV per atom) and hcp Zn.", "Another structure of this formula, one from the Materials Project in space group Fm-3m, lies 14 meV per atom above the crystal.", "The relaxed crystal is itself among the listed phases, one from OQMD.", "No lower state came from starting with parallel or opposed spins."]}, "run_times": {"relaxation_and_ground_state": ["The learned potential PET-MAD, first guess at the structure, which DFT may not use (4 atoms): 10 s on 4 vCPUs (AMD EPYC).", "r²SCAN single point, 7 runs: from 5 s (4 atoms, 600 k-points, light settings) to 17 s (8 atoms, 300 k-points, spin-polarised, light settings) on 4 vCPUs (AMD EPYC), summing to 65 s.", "r²SCAN single point (8 atoms, 300 k-points, spin-polarised, light settings): 8 s on 16 vCPUs (AMD EPYC).", "r²SCAN relaxation (4 atoms, 600 k-points, 6 steps): 12 s on 4 vCPUs (AMD EPYC).", "r²SCAN relaxation (4 atoms, 3,456 k-points, 6 steps): 12 s on 16 vCPUs (AMD EPYC).", "r²SCAN single point with band energies (4 atoms, 800 k-points, bands at 301 k-points): 20 s on 4 vCPUs (AMD EPYC).", "Together these used 12 vCPU-minutes."]}}